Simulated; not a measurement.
{"formula": "CrP3O9", "space_group": "Cc", "property": "surface energy and band edges", "of": {"face": "(1 1 0)", "terminations": ["2 O (out of 3 O), with P2O3 (out of CrP2O4) at 1.18 Å, O at 1.41 Å, O at 1.57 Å, P at 1.77 Å, half a plane of O at 2.10 Å and CrO2 at 2.51 Å beneath it as cut", "half a plane of O, with O at 0.13 Å, CrO (out of CrP2O4) at 0.98 Å, PO2 at 1.19 Å, PO at 1.49 Å, P at 1.78 Å, O at 1.91 Å, O (out of 3 O) at 2.06 Å and 2 O at 2.52 Å beneath it as cut"]}, "method": {"name": "r²SCAN+U (U = 1 eV on Cr) on a slab", "program": "dft"}, "notes": ["The cut isn't flat, but goes round some atoms.", "The cut breaks 8.9 Cr–O (1.97 to 1.99 Å) bonds per nm², for the two new faces together.", "The slab's two sides differ, so its energy and stress are their means, and any pair of numbers is in the order of the terminations.", "With a U, the d or f electrons at a face may have several states, and no other was sought.", "The slab is bare and stoichiometric. A learned potential (PET-OMat) chose its cut.", "The remaining notes are on the crystal's structure and ground state.", "In our tests on oxides, the gap in r²SCAN with a U missed measured ones by 0.5 eV on average, and was about as often too wide as too narrow.", "r²SCAN+U can choose the wrong magnetic order, or give one to a crystal that really has none."], "caution": "Some of these results are doubtful; see the notes after them.", "values": {"mean_surface_energy_J_per_m2": null, "ionisation_energy_eV": null, "electron_affinity_eV": null}, "structure": {"cell": {"a": 13.08, "b": 19.025, "c": 9.369, "beta": 126.97}, "sites": [["Cr", "4a", 0, 0.0794, 0], ["Cr", "4a", 0.0024, 0.4113, 0.0038], ["Cr", "4a", 0.4802, 0.2557, 0.9676], ["P", "4a", 0.1258, 0.1956, 0.3032], ["P", "4a", 0.128, 0.1362, 0.8104], ["P", "4a", 0.1434, 0.4735, 0.8365], ["P", "4a", 0.2245, 0.3537, 0.7101], ["P", "4a", 0.2514, 0.3149, 0.2553], ["P", "4a", 0.266, 0.9814, 0.2751], ["P", "4a", 0.3494, 0.1377, 0.6566], ["P", "4a", 0.3534, 0.1979, 0.1559], ["P", "4a", 0.3663, 0.4684, 0.6804], ["O", "4a", 0.0125, 0.2113, 0.299], ["O", "4a", 0.0252, 0.1098, 0.8206], ["O", "4a", 0.0451, 0.4658, 0.8678], ["O", "4a", 0.088, 0.1694, 0.6402], ["O", "4a", 0.0974, 0.1635, 0.1375], ["O", "4a", 0.1281, 0.3068, 0.5621], ["O", "4a", 0.1268, 0.4677, 0.2195], ["O", "4a", 0.1338, 0.3385, 0.0795], ["O", "4a", 0.1512, 0.4013, 0.7602], ["O", "4a", 0.1546, 0.0188, 0.1193], ["O", "4a", 0.2151, 0.2625, 0.3522], ["O", "4a", 0.2166, 0.1445, 0.4654], ["O", "4a", 0.2171, 0.1898, 0.9687], ["O", "4a", 0.2257, 0.0747, 0.8582], ["O", "4a", 0.2678, 0.4057, 0.6216], ["O", "4a", 0.2816, 0.4767, 0.0234], ["O", "4a", 0.3332, 0.0616, 0.7076], ["O", "4a", 0.3356, 0.2704, 0.2199], ["O", "4a", 0.3375, 0.3224, 0.8779], ["O", "4a", 0.3386, 0.3685, 0.3894], ["O", "4a", 0.3572, 0.1892, 0.7827], ["O", "4a", 0.3676, 0.0222, 0.435], ["O", "4a", 0.3749, 0.1412, 0.2804], ["O", "4a", 0.3999, 0.4976, 0.8514], ["O", "4a", 0.455, 0.2096, 0.1322], ["O", "4a", 0.4567, 0.1388, 0.6421], ["O", "4a", 0.4769, 0.4473, 0.6819]], "relaxed_in": "r²SCAN+U (U = 1 eV on Cr)", "starting_structure": "a measured one from the Crystallography Open Database", "slab": {"atoms": 234, "thickness_A": 27.5, "surface_cell": {"a": 9.37, "b": 11.54, "gamma": 70.1}}}, "ground_state": {"method": "r²SCAN+U", "program": "dft", "energy_above_hull_meV_per_atom": 0, "magnetic_order": "ferromagnetic", "kind_of_order_is_decided_in_this_method": false}, "notes_on_the_results": {"notes": ["As cut, the slab has an electric field inside, from a polar cut or from charge that passes between its sides, and it wasn't relaxed. Another termination of this face needn't have one. Such a field tilts a slab's levels, and makes its energy depend on its thickness. So its figures are unreliable, and none is given as a value.", "The remaining notes are on the crystal's structure and ground state.", "The magnetic order is undecided, since the lowest states are too close to rank with confidence.", "The gap depends on the order: in r²SCAN+U and on the same k-points, another state, with opposed spins and no net moment, has a gap that is 0.13 eV wider."], "on_the_method": {"known_error": "None applies, since it gives no value."}}, "run_times": {"this_property": ["The learned potential PET-OMat, first guess at the structure, which DFT may not use (78 atoms): 46 s on 4 vCPUs (AMD EPYC).", "The learned potential PET-OMat, screening and relaxations of candidate slabs, 8 runs: from 10 s (at most 96 atoms) to 18 min (at most 200 atoms, 10 faces) on 16 vCPUs, summing to 36 min.", "r²SCAN+U single point, 13 runs (spin-polarised): from 29 s (78 atoms, 12 k-points) to 29 min (234 atoms, 6 k-points, cell with vacuum) on 16 vCPUs, summing to 1.9 h.", "r²SCAN+U single point, 9 runs (spin-polarised): from 9.3 min (78 atoms, 252 k-points) to 58 min (234 atoms, 30 k-points, cell with vacuum) on 32 vCPUs, summing to 4.1 h.", "r²SCAN+U relaxation in a fixed cell, 6 runs (spin-polarised, cell with vacuum): from 4.0 min (156 atoms, 4 k-points, 11 steps) to 31 min (234 atoms, 6 k-points, 15 steps) on 16 vCPUs, summing to 79 min.", "r²SCAN+U relaxation in a fixed cell (234 atoms, 16 k-points, spin-polarised, cell with vacuum, 23 steps): 41 min on 32 vCPUs (AMD EPYC).", "r²SCAN+U single point with band energies (234 atoms, 36 k-points, bands at 14 k-points, spin-polarised, cell with vacuum): 59 min on 32 vCPUs (Intel Xeon).", "r²SCAN+U single point with band energies, 3 runs (spin-polarised): from 21 s (78 atoms, 6 k-points, bands at 1 k-point) to 13 min (234 atoms, 9 k-points, bands at 14 k-points, cell with vacuum) on 16 vCPUs (AMD EPYC), summing to 14 min.", "HSE06 single point with band energies (78 atoms, 6 k-points, bands at 1 k-point, spin-polarised): 1.8 min on 32 vCPUs (Intel Xeon).", "HSE06 single point (156 atoms, 4 k-points, spin-polarised, cell with vacuum): 13 min on 16 vCPUs (AMD EPYC).", "Together these used 254 vCPU-hours.", "These runs were for 5 cuts of its faces together."]}}